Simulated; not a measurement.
{"formula": "Ag7AsS6", "space_group": "P2_13", "property": "relaxed structure and ground state", "method": {"name": "r²SCANh", "program": "dft", "in_general": "The crystal is relaxed with density functional theory in a plane-wave PAW code, using r²SCANh, a hybrid of r²SCAN with a tenth of exact exchange, with spin. DFT starts from a learned potential's guess (PET-MAD or PET-OMat) where that lies near the starting structure, and from the starting structure too where the guess goes far. A few collinear magnetic orders are tried wherever a moment survives, and the relaxation keeps the starting symmetry unless such an order lowers it. All this is at 0 K, for perfectly ordered crystals, without zero-point energy, spin–orbit coupling, a Hubbard U or long-range dispersion forces. Here r²SCAN relaxes each crystal first and searches its magnetic orders. r²SCANh then relaxes it again on a coarser k-mesh, and its energy is corrected to the usual mesh by the change that r²SCAN shows between the two. That leaves an error of about 2 meV per atom in an insulator, and up to 20 in a metal. Where both functionals give a crystal no moments and a gap of over 0.15 eV, and r²SCAN shows that the coarser mesh displaces its structure, that is corrected in the same way."}, "values": {"volume_Å3_per_atom": 20.78, "density_g_per_cm3": 5.84, "formation_energy_eV_per_atom": -0.183, "band_gap_eV": 1.49, "least_direct_gap_eV": 1.49, "magnetic_order": "none"}, "structure": {"cell": {"a": 10.518}, "sites": [["Ag", "4a", 0.3504, 0.3504, 0.3504], ["Ag", "12b", 0.0132, 0.278, 0.0118], ["Ag", "12b", 0.0736, 0.8996, 0.735], ["As", "4a", 0.7486, 0.7486, 0.7486], ["S", "4a", 0.2185, 0.2185, 0.2185], ["S", "4a", 0.4832, 0.4832, 0.4832], ["S", "4a", 0.8688, 0.8688, 0.8688], ["S", "12b", 0.1295, 0.1232, 0.862]], "relaxed_in": "r²SCANh", "starting_structure": "a measured one from the Crystallography Open Database", "before_relaxation": {"space_group": "P2_13", "cell": {"a": 10.475}, "sites": [["Ag", "4a", 0.354, 0.354, 0.354], ["Ag", "12b", 0.009, 0.2733, 0.0185], ["Ag", "12b", 0.0746, 0.9034, 0.7349], ["As", "4a", 0.7527, 0.7527, 0.7527], ["S", "4a", 0.2202, 0.2202, 0.2202], ["S", "4a", 0.4868, 0.4868, 0.4868], ["S", "4a", 0.8736, 0.8736, 0.8736], ["S", "12b", 0.1234, 0.1279, 0.8575]]}}, "measured": ["Measured at an unlisted temperature: a = 10.475 Å (Pertlik, Journal of Solid State Chemistry, 1994; COD 9012202). The relaxed volume is 1.2% larger. In the measured cell, the relaxed fractional coordinates put every atom within 0.10 Å of its measured place."], "notes_on_the_results": {"notes": ["Relaxed Ag₇AsS₆: space group P2_13, 56 atoms in the primitive cell, 20.78 Å³ per atom, 5.84 g/cm³", "Neighbours: Ag1 has 2 S at 2.40 and 2.42 Å (180° apart) and 3 Ag at 3.00 Å. Ag2 has 4 S (3 at 2.52 to 2.57 and 1 at 3.13 Å) and 2 Ag at 2.96 and 3.03 Å [AgS₄, with angles of 88 to 133°]. Ag3 has 4 S (1 at 2.52, 1 at 2.59 and 2 at 2.77 Å) and 3 Ag (1 at 2.96, 1 at 3.00 and 1 at 3.03 Å) [AgS₄, with angles of 91 to 134°]. As has 4 S (3 at 2.18 and 1 at 2.19 Å) [AsS₄ tetrahedron]. S1 has 7 Ag (1 at 2.40, 3 at 2.52 and 3 at 3.13 Å). S2 has 7 Ag (1 at 2.42, 3 at 2.53 and 3 at 2.77 Å). S3 and S4 have 1 As at 2.18 to 2.19 Å and 3 Ag at 2.52 to 2.77 Å.", "Formation energy: −0.183 eV per atom, from fcc Ag (space group Fm-3m), grey As (space group R-3m) and orthorhombic S₈ (space group Fddd).", "Magnetism: no moments.", "r²SCAN had relaxed the crystal to 20.73 Å³ per atom.", "Band gap (r²SCANh): 1.49 eV, direct, at Γ. On this structure r²SCAN's gap is 0.90 eV, and direct."]}, "run_times": {"this_calculation": ["The learned potential PET-MAD, first guess at the structure, which DFT may not use (56 atoms): 13 s on 4 vCPUs (AMD EPYC).", "r²SCAN single point, 3 runs (56 atoms): from 36 s (32 k-points) to 2.1 min (3×3×3 k-mesh, spin-polarised) on 16 vCPUs, summing to 3.5 min.", "r²SCAN single point (56 atoms, 4 k-points): 22 s on 4 vCPUs (AMD EPYC).", "r²SCAN relaxation (56 atoms, 3×3×3 k-mesh, 4 steps): 74 s on 16 vCPUs (Intel Xeon).", "r²SCANh single point, 2 runs (56 atoms, 4 k-points): 17 s to 1.8 min each on 32 vCPUs.", "r²SCANh single point (56 atoms, 4 k-points): 5.5 min on 32 vCPUs (AMD EPYC).", "r²SCANh relaxation (56 atoms, 4 k-points, 5 steps): 54 s on 32 vCPUs (AMD EPYC).", "r²SCAN single point with band energies, 2 runs (56 atoms, 3×3×3 k-mesh): 39 s (bands at 3 k-points) and 3.4 min (bands at 31 k-points) on 16 vCPUs (Intel Xeon).", "r²SCANh single point with band energies (56 atoms, 4 k-points, bands at 1 k-point): 87 s on 32 vCPUs (AMD EPYC).", "Together these used 7.7 vCPU-hours."]}}